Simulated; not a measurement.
{"formula": "Na2In2RhO6", "space_group": "C2/m", "property": "magnetic ground state among collinear orders", "method": {"name": "r²SCAN", "program": "dft", "known_error": "On oxides and halides that come out as metals without a U in our tests, it told rightly whether a magnet has a net moment or is an antiferromagnet in 25 of 44, and gave moments to 32 of 38 that have no magnetic order. Its competing phases and elements may have used any of our builds. Put on one zero, their energies agreed within 0.13 meV per atom in nine of ten, but about one magnetic run in fifty ended in another state."}, "notes": ["The moments are spins alone, and a site's is that within a sphere whose radius is about 0.4 of its atom's shortest bond. That holds only a third to three quarters of a 4d or 5d ion's spin.", "A label such as O2 counts that element's sites, in the structure's order.", "Without a U, r²SCAN can turn an insulating oxide or halide with moments into a metal.", "r²SCAN can give a metal moments that are too large, or that the real one lacks, and can choose the wrong order."], "caution": "Some of these results are doubtful; see the notes after them.", "structure": {"cell": {"a": 5.567, "b": 9.427, "c": 5.725, "beta": 107.77}, "sites": [["Na", "4g", 0, 0.1609, 0], ["In", "4h", 0, 0.3376, 0.5], ["Rh", "2c", 0, 0, 0.5], ["O", "4i", 0.244, 0, 0.2981], ["O", "8j", 0.2149, 0.1571, 0.6965]], "relaxed_in": "r²SCAN", "starting_structure": "a calculated one from the Alexandria database"}, "values": {"magnetic_order": "ferromagnetic", "kind_of_order_is_decided_in_this_method": false, "net_moment_μB_per_formula_unit": 1.0, "magnetisation_T": 0.081, "site_moments_μB": {"Rh": 0.56, "O2": 0.07}, "spin_polarisation_at_fermi_level_percent": -100, "whole_band_gap_of_the_insulating_spin_eV": 2.78, "list_of_orders": [{"order": "parallel spins", "energy_meV_per_magnetic_atom": 0}, {"order": "spins opposed in none of the Rh–Rh pairs at 5.47 Å and all at 5.72 Å", "energy_meV_per_magnetic_atom": 0.3}, {"order": "spins opposed in half of the Rh–Rh pairs at 5.47 Å and none at 5.72 Å", "energy_meV_per_magnetic_atom": 8.2}, {"order": "spins opposed in half of the Rh–Rh pairs at 5.47 Å and all at 5.72 Å", "energy_meV_per_magnetic_atom": 8.4}, {"order": "spins opposed in all of the Rh–Rh pairs at 5.47 Å and none at 5.72 Å", "energy_meV_per_magnetic_atom": 14.0}]}, "ground_state": {"method": "r²SCAN", "program": "dft", "energy_above_hull_meV_per_atom": 65}, "notes_on_the_results": {"notes": ["By their coarse meshes of k-points, the list's energies can be several meV off.", "The polarisation is averaged over about 0.1 eV, and is negative since it favours the minority spin.", "The magnetic order is undecided, since the lowest states are too close to rank with confidence. One of them has opposed spins and no net moment, and the values are for another.", "This is the lowest state found from eight collinear starts. The list's distances and energies, per Rh, are from rougher runs with fewer k-points, on the structure relaxed from parallel spins. With the full k-points, and relaxed only where that promised a gain, the best other state lies 0.2 meV per Rh higher. The list leaves out further states, from +9.0 up.", "It is a half-metal, with its gap in the majority spin.", "The ground state leaves out spin–orbit coupling, which is strong on Rh, and can change or remove the moments, and with them the order and any gap."]}}